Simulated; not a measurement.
{"formula": "Pd2AuAl3", "space_group": "P4/mmm", "property": "relaxed structure and formation energy", "method": {"name": "r²SCAN", "program": "dft", "known_error": "On alloys and other crystals with few anions or none in our tests, it missed measured formation enthalpies by 0.05 eV per atom and volumes by 1.5% on average. Its competing phases and elements may have used any of our builds. Put on one zero, their energies agreed within 0.13 meV per atom in nine of ten, but about one magnetic run in fifty ended in another state."}, "notes": ["A learned potential took the relaxation's first steps, and DFT finished it. No distortion of lower symmetry was looked for, except any that an order of spins or orbitals brings, so the crystal may be unstable against one.", "The values with spin–orbit coupling rest on a further run, with no atom moved. All the others leave it out.", "The hull is built from a list of measured and predicted phases of these elements, in the same method. Most of those were relaxed by a learned potential and then loosely by DFT, which in a few left the potential's cell as it was.", "In our tests the cohesive energies of 22 transition metals missed by 0.4 eV per atom on average, and a compound carries its elements' errors in proportion.", "The states at the Fermi level are averaged over about 0.1 eV.", "A label such as Al1 counts that element's sites, in the structure's order.", "The formation energy is relative to fcc Pd (ferromagnetic in r²SCAN, unlike the real metal; the moments lower that metal by about 10 meV per Pd atom), fcc Au and fcc Al.", "Our list of phases has no other structure of this formula, so none was compared."], "structure": {"cell": {"a": 3.094, "c": 9.263}, "sites": [["Pd", "2g", 0, 0, 0.3368], ["Au", "1a", 0, 0, 0], ["Al", "1d", 0.5, 0.5, 0.5], ["Al", "2h", 0.5, 0.5, 0.1792]], "relaxed_in": "r²SCAN", "before_relaxation": {"source": "a calculated one from the Alexandria database", "space_group": "P4/mmm", "cell": {"a": 3.091, "c": 9.533}, "sites": [["Pd", "2g", 0, 0, 0.3377], ["Au", "1a", 0, 0, 0], ["Al", "1d", 0.5, 0.5, 0.5], ["Al", "2h", 0.5, 0.5, 0.1819]]}}, "values": {"formation_energy_eV_per_atom": -0.699, "energy_above_hull_meV_per_atom": 59, "cohesive_energy_eV_per_atom": 4.43, "band_gap_eV": 0.0, "states_at_fermi_level_per_eV_per_atom": 0.24, "unenhanced_sommerfeld_coefficient_mJ_per_K2_per_mol_of_atoms": 0.57, "density_g_per_cm3": 9.19, "volume_Å3_per_atom": 14.78, "magnetic_order": "none", "formation_energy_with_spin_orbit_eV_per_atom": -0.706, "band_gap_with_spin_orbit_eV": 0.0, "states_at_fermi_level_with_spin_orbit_per_eV_per_atom": 0.25, "dimensions_of_bonding": 3, "is_polar": false, "nearest_neighbours_Å": {"Pd–Al": 2.63, "Au–Al": 2.75}, "neighbours": {"Pd": "8 Al (4 at 2.63 and 4 at 2.66 Å), 5 Pd (1 at 3.02 and 4 at 3.09 Å) and 1 Au at 3.12 Å", "Au": "8 Al at 2.75 Å, 4 Au at 3.09 Å and 2 Pd at 3.12 Å", "Al1": "8 Pd at 2.66 Å and 6 Al (2 at 2.97 and 4 at 3.09 Å)", "Al2": "4 Pd at 2.63 Å, 4 Au at 2.75 Å and 5 Al (1 at 2.97 and 4 at 3.09 Å)"}, "lowest_mixture_of_other_formulas": [{"formula": "Pd3AuAl4", "space_group": "R3", "share_of_atoms": 0.889, "formation_energy_eV_per_atom": -0.802, "structure_is_by_analogy": true}, {"formula": "Au7Al4", "space_group": "P2_1/m", "share_of_atoms": 0.061, "formation_energy_eV_per_atom": -0.349, "structure_is_from": "our own calculations"}, {"formula": "AuAl2", "space_group": "Fm-3m", "share_of_atoms": 0.05, "formation_energy_eV_per_atom": -0.483, "structure_is_from": "the Materials Project"}], "energy_above_that_mixture_meV_per_atom": 59}, "notes_on_the_results": {"notes": ["No lower state came from starting with parallel spins."]}, "run_times": {"relaxation_and_ground_state": ["The learned potential PET-MAD, first guess at the structure, which DFT may not use (6 atoms): 15 s on 4 vCPUs (AMD EPYC).", "r²SCAN single point, 5 runs (6 atoms): from 6 s (384 k-points, light settings) to 9 s (384 k-points, spin-polarised, light settings) on 4 vCPUs (AMD EPYC), summing to 40 s.", "r²SCAN relaxation (6 atoms, 432 k-points, 8 steps): 16 s on 4 vCPUs (AMD EPYC).", "r²SCAN relaxation (6 atoms, 972 k-points, 5 steps): 10 s on 16 vCPUs (AMD EPYC).", "r²SCAN single point with band energies (6 atoms, 486 k-points, bands at 234 k-points): 11 s on 4 vCPUs (AMD EPYC).", "r²SCAN single point with density of states (6 atoms, 200 k-points, 1,600-point k-mesh for the density of states): 11 s on 4 vCPUs (AMD EPYC).", "r²SCAN+SOC single point with density of states (6 atoms, 200 k-points, 1,600-point k-mesh for the density of states): 12 s on 16 vCPUs (AMD EPYC).", "Together these used 12 vCPU-minutes."]}}